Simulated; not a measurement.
{"guest": "B", "face": "Rh(211)", "about": "B in place of Rh, from the face inwards. That bears on whether it gathers at the face of a growing film of Rh, or is buried in it. The face was cut from the crystal with a = 3.81 Å. It has (111) terraces three atoms wide, between (100) steps. In r²SCAN+rVV10 a thinner clean slab has a lower magnetic state, which isn't used.", "method": "Plane-wave PAW DFT in VASP 6.6.1, with its usual datasets at 450 eV. rev-vdW-DF2 made the structures, from the proposals of the learned potential PET-MAD. RPBE, BEEF-vdW and r²SCAN+rVV10 are single points on those, with all lengths scaled to each one's own lattice. The face is an ideal one, in a small cell with no other defect, and energies are electronic unless they say otherwise. The slab is Rh56, 10.0 Å thick with its lowest 16 atoms held, in a cell of 0.71 nm² by 23.6 Å. Its k-mesh is 3×3 for structures and 4×4 shifted for energies, which are extrapolated from a Gaussian smearing of 0.2 eV, and have a dipole correction. The slab's runs have no spin, and each state was tested for a magnet from one start in rev-vdW-DF2. Against rev-vdW-DF2's, lengths are +1.2% in RPBE, +1.2% in BEEF-vdW, -0.3% in r²SCAN+rVV10. The guest is counted from BH3 less 3/2 H2, in the gas, and the atom that it replaces from solid Rh.", "search": "One Rh atom was replaced in each of 4 of its planes. At each site, PET-MAD relaxed 32 starts up to 1.5 Å off the site, and DFT the lowest one or two that stayed within 2.4 Å of it and left the other atoms on theirs. Any structure in which whole planes of the film had slid was set aside, even if lower, since these values are for the unfaulted film. The guest may be lower between the atoms, on top of the face, or where a neighbour has filled the site, none of which is sought here, and nor is any barrier.", "known_errors": ["Our check against measurements, mostly quoted ones, had only lone atoms in pure metals, with no halogen and only two on a lattice site. It added the interstitials' zero-point energies. For the deepest H's energy against the enthalpy of solution in the bulk, in 14 cases (H), rev-vdW-DF2 was off by a mean 0.11 eV (24% of their mean size), and by 21% in the changes between them, which met our mark. The first figure is 42% in RPBE, 52% in BEEF-vdW and 23% in r²SCAN+rVV10. For the face's state against the deepest, beside the enthalpy of segregation, in 15 cases (C, S, Si and H), rev-vdW-DF2 was off by a mean 0.29 eV (23% of their mean size), and by 56% in the changes between them, which missed our mark. The first figure is 25% in RPBE, 25% in BEEF-vdW and 30% in r²SCAN+rVV10. Those on a lattice site were off by 0.70 eV (50%) and 0.75 eV (79%), against measurements that we had marked beforehand as weak.", "In random samples, the differences between a case's states and tops moved by a mean 0.01 eV (1% of their mean size) and at most 0.10 eV, in 174 cases, with two more k-points each way in rev-vdW-DF2. Lone atoms' formation energies then moved by a mean 0.01 eV (1% of their mean size) and at most 0.14 eV, in 171 cases. The Bader charges' grid wasn't tested.", "Our DFT code, a second code with its own datasets, differed on the energies between states and tops by a mean 0.02 eV (1% of their mean size) and at most 0.14 eV, in 122 cases, and in r²SCAN+rVV10 by a mean 0.02 eV (1% of their mean size) and at most 0.15 eV, in 122 cases. It didn't repeat the formation energies.", "On lattice sites, a larger slab moved those differences in rev-vdW-DF2 by a mean 0.11 eV (13% of their mean size) and at most 0.53 eV, in 18 cases, and the formation energies by a mean 0.09 eV (5% of their mean size) and at most 0.59 eV, in 20 cases.", "Between the atoms, a larger slab moved those differences in rev-vdW-DF2 by a mean 0.08 eV (4% of their mean size) and at most 0.37 eV, in 9 cases, and the formation energies by a mean 0.05 eV (4% of their mean size) and at most 0.20 eV, in 9 cases.", "With three times the starts, on the same potential, 1 of 119 states and 1 of 15 tops were new or over 0.05 eV lower."], "sites": [{"site_under_the_outermost_atoms_Å": 0.0, "the_guest_lies": "beside or over the vacancy, rather than in it", "formation_energy_eV": {"rev-vdW-DF2": -1.65, "RPBE": -1.43, "BEEF-vdW": -1.41, "r²SCAN+rVV10": -1.73, "range": "0.32 eV, 21% of their mean size", "signs": "agree"}, "energy_over_that_at_4.5_Å_eV": {"rev-vdW-DF2": -1.8, "RPBE": -1.66, "BEEF-vdW": -1.68, "r²SCAN+rVV10": -1.89, "range": "0.23 eV, 13% of their mean size", "signs": "agree"}, "in_rev-vdW-DF2": {"move_off_the_site_Å": 1.11, "height_over_the_clean_face's_outermost_atoms_Å": -0.88, "nearest_neighbours_Å": {"Rh": [2.05, 2.05, 2.05, 2.05]}, "bader_charge_e": 0.26, "largest_move_of_a_film_atom_Å": 0.12, "it_and_its_neighbours_Å": "B 0.00 0.00 -0.88; Rh -0.27 2.02 -0.64; Rh -2.03 -0.14 -0.64; Rh -0.26 -1.56 -2.19; Rh 1.47 0.56 -2.19"}}, {"site_under_the_outermost_atoms_Å": 0.7, "the_guest_lies": "beside or over the vacancy, rather than in it", "formation_energy_eV": {"rev-vdW-DF2": -0.86, "RPBE": -0.67, "BEEF-vdW": -0.69, "r²SCAN+rVV10": -0.88, "range": "0.21 eV, 27% of their mean size", "signs": "agree"}, "energy_over_that_at_4.5_Å_eV": {"rev-vdW-DF2": -1.01, "RPBE": -0.9, "BEEF-vdW": -0.96, "r²SCAN+rVV10": -1.04, "range": "0.14 eV, 14% of their mean size", "signs": "agree"}, "in_rev-vdW-DF2": {"move_off_the_site_Å": 1.09, "height_over_the_clean_face's_outermost_atoms_Å": -1.55, "nearest_neighbours_Å": {"Rh": [2.06, 2.06, 2.09, 2.09]}, "bader_charge_e": 0.26, "largest_move_of_a_film_atom_Å": 0.1, "it_and_its_neighbours_Å": "B 0.00 0.00 -1.55; Rh -2.04 -0.12 -1.33; Rh -0.29 2.02 -1.33; Rh -0.30 -1.50 -2.98; Rh 1.41 0.59 -2.98"}}, {"site_under_the_outermost_atoms_Å": 2.2, "the_guest_lies": "beside or over the vacancy, rather than in it", "formation_energy_eV": {"rev-vdW-DF2": -0.63, "RPBE": -0.61, "BEEF-vdW": -0.48, "r²SCAN+rVV10": -0.74, "range": "0.26 eV, 42% of their mean size", "signs": "agree"}, "energy_over_that_at_4.5_Å_eV": {"rev-vdW-DF2": -0.78, "RPBE": -0.84, "BEEF-vdW": -0.74, "r²SCAN+rVV10": -0.91, "range": "0.17 eV, 21% of their mean size", "signs": "agree"}, "in_rev-vdW-DF2": {"move_off_the_site_Å": 1.64, "height_over_the_clean_face's_outermost_atoms_Å": -0.85, "nearest_neighbours_Å": {"Rh": [1.98, 1.98, 2.02, 2.02]}, "bader_charge_e": 0.43, "largest_move_of_a_film_atom_Å": 0.14, "it_and_its_neighbours_Å": "B 0.00 0.00 -0.85; Rh -1.70 -0.43 0.08; Rh 0.09 1.75 0.08; Rh 0.14 -1.92 -1.46; Rh 1.91 0.24 -1.46"}}, {"site_under_the_outermost_atoms_Å": 4.5, "the_guest_lies": "beside or over the vacancy, rather than in it", "formation_energy_eV": {"rev-vdW-DF2": 0.15, "RPBE": 0.23, "BEEF-vdW": 0.27, "r²SCAN+rVV10": 0.17, "range": "0.12 eV, 59% of their mean size", "signs": "agree"}, "in_rev-vdW-DF2": {"move_off_the_site_Å": 1.1, "height_over_the_clean_face's_outermost_atoms_Å": -5.45, "nearest_neighbours_Å": {"Rh": [2.06, 2.06, 2.08, 2.08]}, "bader_charge_e": 0.3, "largest_move_of_a_film_atom_Å": 0.05, "it_and_its_neighbours_Å": "B 0.00 0.00 -5.45; Rh -0.34 -1.48 -6.85; Rh 1.39 0.63 -6.85; Rh -2.07 -0.08 -5.27; Rh -0.34 2.04 -5.27"}}], "doubts": ["Some of these results are doubtful; see the notes after them."], "notes_on_the_results": {"doubts": ["The state at 0.7 Å isn't the lowest that was found. A structure with one of the film's atoms moved by over 1.5 Å lies 0.44 eV lower, in rev-vdW-DF2 on the structures' mesh, and such structures weren't sought for themselves."]}, "run_times": ["rev-vdW-DF2 single points on a crystal at several volumes in VASP (1 atoms): 361 s on 16 vCPUs (AMD EPYC).", "RPBE single points on a crystal at several volumes in VASP (1 atoms): 28 s on 16 vCPUs (Intel Xeon).", "BEEF-vdW single points on a crystal at several volumes in VASP (1 atoms): 242 s on 16 vCPUs (Intel Xeon).", "r²SCAN+rVV10 single points on a crystal at several volumes in VASP (1 atoms): 82 s on 16 vCPUs (AMD EPYC).", "a search with the learned potential PET-MAD, 5 runs (56 atoms): 71 to 98 s each on 16 vCPUs (AMD EPYC, Intel Xeon).", "rev-vdW-DF2 relaxation of a slab in VASP, with the learned potential PET-MAD choosing the steps, 11 runs (56 atoms): 926 to 2,560 s each on 16 vCPUs (AMD EPYC, Intel Xeon).", "rev-vdW-DF2 single point on a slab in VASP, with Bader's charges by critic2, 7 runs (56 atoms): 777 to 1,518 s each on 16 vCPUs (AMD EPYC, Intel Xeon).", "RPBE, BEEF-vdW and r²SCAN+rVV10 single points on a slab in VASP, 5 runs (56 atoms): 3,253 to 4,738 s each on 16 vCPUs (AMD EPYC).", "rev-vdW-DF2 test for spin in VASP, 5 runs (56 atoms): 4,342 to 11,660 s each on 16 vCPUs (AMD EPYC).", "rev-vdW-DF2 relaxation of a molecule, and its single points in four functionals, in VASP, 2 runs (2 to 4 atoms): 132 to 462 s each on 16 vCPUs (AMD EPYC)."]}